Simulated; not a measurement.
{"formula": "TiTaNb2", "space_group": "P4/mmm", "property": "orbital make-up of the electronic states", "method": {"name": "r²SCAN, with Löwdin's projections of the states", "program": "our DFT code", "known_error": "In our tests on 61 crystals, our DFT code and VASP agreed within 0.05 eV on a centre and 1 point on a share nine times in ten, but another choice of orbitals often changes a share by 10 to 60% of itself, and typically moves a centre by 0.1 eV, or by 0.3 for an early metal's d and 0.7 for a metal's p."}, "notes": ["Our DFT code projects the states on free atoms' orbitals, made orthogonal by Löwdin's method, and our own script averages over energy, so counts and shares are approximate.", "A shell's centre is the mean energy of the middle 80% of its filled states, over all its element's atoms, and its marks are the means around their 10% and 90% points. Its count includes its share of the bonds, so a formally empty shell has one too.", "Energies are from the Fermi level, and states are counted down to −17 eV. A shell may have gaps between its marks, so its centre is a mean and needn't be a level. Weight in a distant band can pull a mark far out, and the centre too.", "Densities of states are of both spins, and are converged to about 5%, except beside narrow peaks and in dips. Those at the Fermi level are averaged over about 0.1 eV, so beside a steep edge they take in its tail.", "The rest of the states lies in shells that aren't named, such as most elements' outer s, or in no orbital, as between the atoms. Most metals' empty p shells aren't projected on, so their neighbours' counts and shares take in part of that weight.", "These states are calculated without spin–orbit coupling, which would split Ta 5d."], "caution": "The crystal's structure or ground state is in some doubt; see the notes after the results.", "values": {"filled_shells": {"Ti 3d": {"electrons_per_atom": 2.8, "centre_eV": -1.23, "lower_mark_eV": -3.0, "upper_mark_eV": -0.2}, "Ta 5d": {"electrons_per_atom": 4.0, "centre_eV": -1.64, "lower_mark_eV": -3.2, "upper_mark_eV": -0.3}, "Nb 4d": {"electrons_per_atom": 4.4, "centre_eV": -1.65, "lower_mark_eV": -3.3, "upper_mark_eV": -0.3}}, "states_at_the_fermi_level_per_eV_per_atom": 1.61, "mean_states_per_eV_per_atom_in_ranges_from_the_fermi_level": {"−1.5 to 0 eV": 1.52, "−0.3 to 0 eV": 1.63, "0 to 0.3 eV": 1.49, "0 to 1.5 eV": 0.79}, "shares_at_the_fermi_level_percent": {"Nb 4d": 41, "Ti 3d": 29, "Ta 5d": 15, "the rest": 15}, "states_at_the_fermi_level_per_eV_per_atom_of_its_element": {"Ti 3d": 1.85, "Ta 5d": 0.99, "Nb 4d": 1.32}}, "structure": {"cell": {"a": 4.658, "c": 3.28}, "sites": [["Ti", "1a", 0, 0, 0], ["Ta", "1c", 0.5, 0.5, 0], ["Nb", "2e", 0, 0.5, 0.5]], "relaxed_in": "r²SCAN", "starting_structure": "a calculated one from the Alexandria database"}, "ground_state": {"method": "r²SCAN", "program": "our DFT code", "energy_above_hull_meV_per_atom": 53, "magnetic_order": "antiferromagnetic", "kind_of_order_is_decided_in_this_method": false}, "notes_on_the_results": {"notes": ["Within 1.5 eV of the Fermi level the density of states, per eV and atom and averaged over about 0.1 eV, is highest (1.71) at −1.25 eV. It stays above half of that from −1.68 to +0.62 eV, which reaches beyond those 1.5 eV. Within 1.5 eV of the Fermi level it is lowest (0.34) at +1.15 eV.", "The remaining notes are on the crystal's structure and ground state.", "The magnetic order is undecided, since the runs disagree on how the lowest states rank. DFT often gives a metal weak moments that the real one lacks, so this one's may not be real."]}, "run_times": {"this_property": ["Our DFT code, r²SCAN single point with density of states (8 atoms, 384 k-points, 1,960-point k-mesh for the density of states, spin-polarised): 48 s on 16 vCPUs (Intel Xeon)."]}}